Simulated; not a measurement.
{"material": "P4/mmm FePt(001) on Fm-3m Co₂FeAl(100)", "family": "joints between two conductors", "design": {"substrate": "Co2FeAl", "film": "FePt", "fit": 1}, "method": "One abrupt interface between two stoichiometric slabs in vacuum, at 0 K, with the film strained to the substrate. Indices are on the axes of each space group's standard setting. Each crystal was relaxed beforehand in r²SCAN+rVV10 in VASP. The learned potential PET-MAD ranked its faces and endings, and with D3 chose the arrangement, and but for magnetic metals and some other magnets set the film's thinning and inner displacements and each slab's far face, which DFT holds as they are. r²SCAN+rVV10 in our DFT code (PAW, 480 eV, dipole correction) relaxed up to 6 Å on each side of the interface, and the same atoms of each slab alone, for up to three pairs of endings. The values are those of the pair with the highest work of separation less the cost of its two cuts, which is the potential's less what the bare slabs gain in DFT.", "check_against_measurements": {"summary": "The works were compared with published values for 30 pairs. The 6 pairs of solid elements, whose values rest on estimated surface energies, were 0.27 J/m² off (root mean square), but the 24 of a metal on a carbide, nitride or boride, mostly measured as liquid drops and then raised by 28% (the median by which the solid metals' calculated surface energies exceed their liquids' measured surface tensions), were 1.3 J/m² too high on average, and their differences hardly beat predicting none (1.15 against 1.26 J/m²). The work functions of 41 faces, nearly all of elements, were 0.31 eV off, and 0.11 eV too low on average. Works between other compounds, and the distance, are unchecked. About a fifth of the library was added after this comparison: most of its magnets, ordered alloys and semimetals, every crystal of over 24 atoms, and those with Pr, Nd or a noble gas.", "properties": {"work of separation": {"bar": "missed, with an error in a change of 1.18 J/m², against a bar of 0.45 and 1.44 for predicting no change", "least_change_taken_as_resolved": "1.45 J/m²"}, "contact potential": {"bar": "missed, with an error in a change of 0.41 eV, against a bar of 0.30 and 0.82 for predicting no change", "least_change_taken_as_resolved": "0.45 eV"}}}, "warnings": ["Nothing tests how far the two crystals would react in time, or whether this interface could be grown. Other faces, endings or oxygen contents can give very different values."], "substrate": {"formula": "Co2FeAl", "space_group": "Fm-3m", "lattice_lengths_A": [5.644, 5.644, 5.644], "face": "(100)", "cells_in_the_ending": 1, "outer_planes_before_relaxing": "Co₂, FeAl at 1.4 Å, Co₂ at 2.8 Å", "on_the_relaxed_bare_face": "each element's outermost atom lies at a depth of 0.0 Å for Co, 1.5 Å for Al and 1.5 Å for Fe", "bare_work_function_eV": 4.2}, "film": {"formula": "FePt", "space_group": "P4/mmm", "lattice_lengths_A": [2.727, 2.727, 3.709], "face": "(001)", "cells_in_the_ending": 1, "outer_planes_before_relaxing": "Fe, Pt at 1.9 Å", "on_the_relaxed_bare_face": "each element's outermost atom lies at a depth of 0.0 Å for Fe and 1.7 Å for Pt", "note": "The lattice lengths are the unstrained crystal's, and the bare levels the strained film's.", "bare_work_function_eV": 4.25}, "fit": "2 cells of FePt(001) on 1 of Co₂FeAl(100), with [1-10] along [011], in 15.9 Å² and 36 atoms; the film is strained by +3.5% and +3.5% in the plane and −3.8% along its normal", "values": {"work_of_separation_J_per_m2": 6.71, "shortest_distance_across_A": 2.41, "contact_potential_eV": 0.05}, "standard_errors": {}, "definitions": {"work_of_separation_J_per_m2": "The energy to part the interface into two relaxed slabs, with the film still strained.", "shortest_distance_across_A": "The shortest distance between an atom of the substrate and one of the film.", "contact_potential_eV": "The film's work function less the substrate's, on the bare faces that join."}, "search": ["the learned potential PET-MAD, with D3's dispersion, relaxed 32 placings of 4 pairs of endings, and has a work of separation of 6.53 J/m² for this one", "Co₂FeAl ends, before relaxing and in one cell of its face, in Co₂, FeAl at 1.4 Å, Co₂ at 2.8 Å", "FePt ends, before relaxing and in one cell of its face, in Fe, Pt at 1.9 Å", "the potential has no spin, and was given Ni in place of Co and Cr in place of Fe", "in the search, ferromagnetic Co₂FeAl kept its bulk's structure throughout", "in the search, ferromagnetic FePt kept its bulk's structure throughout"], "other_endings": ["in the same DFT with Co₂FeAl ending in FeAl, Co₂ at 1.4 Å, FeAl at 2.8 Å, which ranks 1.59 J/m² behind: contact potential +0.22 eV and work of separation 5.11 J/m², with a bare work function of 4.04 eV for Co₂FeAl and Fe–Fe nearest across (its joined cell's furthest atom, of Pt, moved 0.08 Å)"], "bonding": "shortest distance across 2.41 Å (Fe–Co, the film's atom first); contacts within 1.17 times their covalent radii and 0.7 Å of both atoms' shortest: Fe–Co 50.2 per nm² at 2.41–2.42 Å, Fe–Al 6.3 per nm² at 2.84 Å, Fe–Fe 6.3 per nm² at 2.86 Å", "structure": {"cell_A": [[3.991, 0.0, 0.0], [0.0, 3.991, 0.0], [0.0, 0.0, 40.32]], "symbols": "Fe Al Co Co Fe Al Co Co Fe Al Co Co Fe Al Co Co Fe Al Co Co Pt Fe Pt Fe Pt Fe Pt Fe Pt Fe Pt Fe Pt Fe Pt Fe", "substrate_atoms": 20, "positions_from_the_learned_potential_A": [[2.0, 2.0, 6.83], [0.0, 0.0, 6.83], [0.0, 2.0, 8.24], [2.0, 0.0, 8.24], [0.0, 0.0, 9.65], [2.0, 2.0, 9.65], [2.0, 0.0, 11.07], [0.0, 2.0, 11.07], [2.0, 2.0, 12.48], [0.0, 0.0, 12.48], [0.0, 2.0, 13.89], [2.0, 0.0, 13.89], [0.0, 0.0, 15.3], [2.0, 2.0, 15.3], [2.0, 0.0, 16.71], [0.0, 2.0, 16.71], [2.0, 2.0, 18.12], [0.0, 0.0, 18.12], [0.0, 2.0, 19.53], [2.0, 0.0, 19.53], [3.98, 2.0, 33.49], [3.98, 0.0, 31.7], [3.98, 2.0, 29.92], [3.98, 0.0, 28.14], [3.98, 2.0, 26.35], [3.98, 0.0, 24.57], [3.98, 2.0, 22.78], [3.98, 0.0, 21.0], [1.98, 0.0, 33.49], [1.98, 2.0, 31.7], [1.98, 0.0, 29.92], [1.98, 2.0, 28.14], [1.98, 0.0, 26.35], [1.98, 2.0, 24.57], [1.98, 0.0, 22.78], [1.98, 2.0, 21.0]], "relaxed_positions_A": [[2.0, 2.0, 6.83], [0.0, 0.0, 6.83], [0.0, 2.0, 8.24], [2.0, 0.0, 8.24], [0.0, 0.0, 9.65], [2.0, 2.0, 9.65], [2.0, 0.0, 11.07], [0.0, 2.0, 11.07], [2.0, 2.0, 12.48], [0.0, 0.0, 12.48], [0.0, 2.0, 13.89], [2.0, 0.0, 13.89], [-0.0, 0.0, 15.29], [1.99, 2.0, 15.29], [1.99, 0.0, 16.73], [-0.0, 2.0, 16.73], [2.0, 2.0, 18.1], [-0.0, 0.0, 18.12], [-0.0, 2.0, 19.61], [1.99, 0.0, 19.61], [3.99, 2.0, 33.45], [3.99, 0.0, 31.67], [3.99, 2.0, 29.89], [3.99, 0.0, 28.1], [3.99, 2.0, 26.32], [3.99, 0.0, 24.51], [3.99, 2.0, 22.67], [3.99, 0.0, 20.96], [1.99, 0.0, 33.45], [1.99, 2.0, 31.67], [1.99, 0.0, 29.89], [1.99, 2.0, 28.1], [1.99, 0.0, 26.32], [1.98, 2.0, 24.51], [1.99, 0.0, 22.67], [1.99, 2.0, 20.97]], "largest_force_eV_per_A": 0.042}, "run_times": ["structure search with the learned potential PET-MAD and D3 (36 atoms): 86 s on 16 vCPUs (AMD EPYC).", "r²SCAN+rVV10 relaxation of a slab in our DFT code, 5 runs (16 to 36 atoms): 47 to 338 s each on 16 vCPUs (AMD EPYC, Intel Xeon).", "r²SCAN+rVV10 single point of a slab in our DFT code, 5 runs (16 to 36 atoms): 33 to 153 s each on 16 vCPUs (AMD EPYC, Intel Xeon)."]}